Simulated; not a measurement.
{"conductor": "WC (WC type)", "boundary": "(11-25) twin boundary", "disorientation_deg": 72, "series": ["The resistance of grain boundaries in WC (WC type): twins by 180° on planes through [1-100]", "The resistance of the (11-25) twin boundary in WC type conductors"], "method": "Landauer transmission at zero bias between two semi-infinite perfect crystals, from plane-wave PAW DFT in our DFT code, in r²SCAN, PBEsol, LAK (the meta-GGA of Lebeda, Aschebrock and Kümmel) and PBEsol+SOC (with spin–orbit coupling), all on one structure. The junction's potential comes from a slab of 258 atoms, with about 25 Å or more of each crystal, k-points that span 57 Å or more, Fermi–Dirac occupations at 300 K and no search for lower electronic states. Each crystal's potential comes from a bulk run of its own. The plane waves fade out smoothly around 390 eV in r²SCAN, 390 eV in PBEsol, 570 eV in LAK and 390 eV in PBEsol+SOC. The conductance per area, G, is averaged over the electrons' energies at 300 K, with the atoms at rest, and is summed over 1,134 inequivalent k-points in r²SCAN, which the program refined. With G₁ and G₂ the perfect crystals' ballistic conductances, the specific resistance is 1/G − (1/G₁ + 1/G₂)/2, a formula that takes the arriving electrons' directions to be randomised. 1 fΩ m² is 10⁻¹⁵ Ω m². In r²SCAN, PBEsol, LAK and PBEsol+SOC we left out the program's second self-consistent run, at 300 K and on refined k-points.", "structure_found_by": "The clean boundary is flat, ordered and at 0 K. 1,245 trials on interatomic potentials, ranked by the learned potential PET-MAD, proposed its forms, at the crystal's own composition. r²SCAN relaxed the best in a periodic bicrystal, whose boundaries are about 12 Å apart, and this is the lowest that ended soundly, or the simplest that ties with it. It was then set between two perfect crystals at r²SCAN's lattice, which were held at the offset of that bicrystal's grains, and r²SCAN relaxed the 18 Å between them again, in a slab with about 7 Å or more of each.", "tests": "On 15 ordered grain boundaries in 11 conductors, 25 Å of each crystal in the slab changed the resistance by at most 0.5%. Relaxing a region about 10 Å thicker around each of those boundaries changed its resistance by at most 2%. As a second code, SIESTA with TBtrans repeated 200 of our smaller ordered boundaries in PBEsol, on the same structures and by the same formula. Of those, 95 had a guest, and 183 were drawn at random. It gave no result on 2 more. Our DFT code's whole resistance differed from SIESTA's by a median 1.3%, and by at most 20%.", "lab_check": "We found no usable measurement of the resistance of a boundary or fault in such a compound. On elemental metals' clean boundaries this method missed its lab check, as in earlier studies, since real polycrystals resisted up to several times as much.", "results": {"r²SCAN": {"specific_resistance_fOhm_m2": 6.72, "conductance_per_fOhm_m2": 0.09277, "perfect_crystal's_ballistic_conductance_per_fOhm_m2": 0.247, "percent_of_channels_reflected": 62.4, "program's_estimate_of_the_k_sum's_error_in_the_conductance_percent": 0.7}, "PBEsol": {"specific_resistance_fOhm_m2": 6.32, "conductance_per_fOhm_m2": 0.1002, "perfect_crystal's_ballistic_conductance_per_fOhm_m2": 0.273, "percent_of_channels_reflected": 63.3, "program's_estimate_of_the_k_sum's_error_in_the_conductance_percent": 0.7}, "LAK": {"specific_resistance_fOhm_m2": 7.23, "conductance_per_fOhm_m2": 0.08192, "perfect_crystal's_ballistic_conductance_per_fOhm_m2": 0.201, "percent_of_channels_reflected": 59.2, "program's_estimate_of_the_k_sum's_error_in_the_conductance_percent": 0.8}, "PBEsol+SOC": {"specific_resistance_fOhm_m2": 7.39, "conductance_per_fOhm_m2": 0.08784, "perfect_crystal's_ballistic_conductance_per_fOhm_m2": 0.25, "percent_of_channels_reflected": 64.9, "program's_estimate_of_the_k_sum's_error_in_the_conductance_percent": 0.8}}, "range_across_methods_as_percent_of_their_mean": 15.4, "resistivity_that_one_such_boundary_across_a_line_every_10_nm_would_add_uOhm_cm": {"r²SCAN": 67.2, "PBEsol": 63.2, "LAK": 72.3, "PBEsol+SOC": 73.9}, "copper_calculated_likewise": {"boundary": "Σ5 (210)[001] symmetric tilt boundary", "specific_resistance_fOhm_m2": {"r²SCAN": 0.142, "PBEsol": 0.14, "LAK": 0.146}, "this_boundary's_over_that": {"r²SCAN": 47, "PBEsol": 45, "LAK": 50}}, "the_boundary": {"about": "In r²SCAN, for the clean boundary in the periodic bicrystal. A bond joins unlike atoms within 2.75 Å. An atom is disturbed if its neighbours lie, as a root mean square, over a tenth of the shortest bond from their places in either grain.", "lattice_constants_A": [2.913, 2.913, 2.836], "energy_J_m2": 3.924, "excess_volume_A3_per_A2": 0.23, "repeat's_area_A2": 39.4, "the_boundary's_plane_is": "no mirror or glide plane", "disturbed_atoms_per_nm2": 48.2, "net_bonds_missing_per_nm2": 17.8, "shortest_distances_A": {"bicrystal": {"C–C": 1.47, "C–W": 1.98, "W–W": 2.57}, "bulk": {"C–C": 2.84, "C–W": 2.2, "W–W": 2.84}}}, "its_electrons": {"method": "r²SCAN", "percent_reflected_at_0.15_eV_below_the_Fermi_level_at_it_and_0.15_eV_above": [69, 62, 55], "least_and_most_Bader_charge_e": {"between_the_crystals": {"W": [0.96, 1.57], "C": [-1.57, -0.97]}, "in_the_lower_crystal": {"C": -1.49, "W": 1.49}}}, "structure": {"repeat_in_the_plane_A": [[5.0449, 0.0, 0.0], [-2.5224, 7.8143, 0.0]], "lower_crystal": {"fills_the_heights_below_A": 3.227, "vectors_A": [[5.0449, 0.0, 0.0], [2.5224, 7.8143, 0.0], [2.5224, 1.3571, 0.5285]], "atoms_A": [["W", 3.416, 2.201, 4.416], ["C", 2.575, 3.044, 6.266]]}, "atoms_between_A": [["W", 0.894, 7.302, 3.36], ["C", 2.576, 4.072, 3.624], ["W", 0.894, 0.844, 3.888], ["C", 0.053, 5.429, 4.151], ["W", 3.416, 2.198, 4.419], ["C", 2.577, 6.786, 4.681], ["W", 0.894, 3.555, 4.946], ["C", 2.577, 0.33, 5.213], ["W", 3.416, 4.914, 5.47], ["C", 0.051, 1.685, 5.742], ["W", 0.894, 6.272, 5.996], ["C", 2.575, 3.038, 6.271], ["W", -1.629, 7.632, 6.533], ["C", 0.049, 4.395, 6.794], ["W", 3.42, 1.168, 7.069], ["C", 2.578, 5.76, 7.312], ["W", 0.891, 2.521, 7.603], ["C", 0.055, 7.118, 7.851], ["W", 3.406, 3.883, 8.109], ["C", 0.062, 0.668, 8.391], ["W", 0.886, 5.232, 8.626], ["C", 2.583, 2.014, 8.92], ["W", -1.626, 6.611, 9.163], ["C", 0.042, 3.371, 9.437], ["W", 3.428, 0.117, 9.717], ["C", 2.543, 4.744, 9.933], ["W", 0.906, 1.507, 10.289], ["C", 0.07, 6.076, 10.367], ["W", 3.36, 2.907, 10.752], ["C", -2.376, 7.475, 11.087], ["W", 0.892, 4.267, 11.299], ["C", 2.523, 0.995, 11.426], ["W", -1.48, 5.548, 11.664], ["C", 0.007, 2.545, 12.004], ["W", 4.115, 0.824, 12.586], ["C", 2.491, 4.069, 12.754], ["W", -0.959, 7.656, 13.052], ["C", -0.012, 2.742, 13.459], ["W", 1.526, 5.936, 13.634], ["C", 2.538, 1.355, 14.057], ["W", -0.902, 4.58, 14.133], ["C", 2.437, 7.797, 14.421], ["W", 1.662, 3.215, 14.648], ["C", -0.071, 6.483, 14.932], ["W", 4.166, 1.864, 15.231], ["C", 2.462, 5.106, 15.428], ["W", 1.633, 0.507, 15.766], ["C", -0.047, 3.744, 15.994], ["W", 1.623, 6.968, 16.267], ["C", 2.471, 2.385, 16.532], ["W", -0.893, 5.612, 16.777], ["C", -0.056, 1.025, 17.078], ["W", 1.63, 4.255, 17.31], ["C", -0.051, 7.478, 17.588], ["W", -0.892, 2.902, 17.853], ["C", 2.47, 6.122, 18.107], ["W", 1.629, 1.543, 18.388], ["C", -0.049, 4.77, 18.633], ["W", 4.152, 0.183, 18.914], ["C", 2.468, 3.417, 19.169], ["W", -0.894, 6.639, 19.437], ["C", -0.053, 2.057, 19.702], ["W", 1.629, 5.283, 19.963], ["C", 2.469, 0.697, 20.229], ["W", -0.893, 3.929, 20.495], ["C", 2.47, 7.156, 20.758], ["W", 1.628, 2.572, 21.024], ["C", -0.055, 5.801, 21.285]], "upper_crystal": {"fills_the_heights_above_A": 21.42, "vectors_A": [[-5.0449, 0.0, 0.0], [-2.5224, -7.8143, 0.0], [-2.5224, -1.3571, 0.5285]], "atoms_A": [["W", -0.893, 5.613, 16.796], ["C", -0.052, 4.771, 18.646]]}}, "run_times": ["r²SCAN relaxation between two leads, in our DFT code (120 atoms): 154 s on 32 vCPUs (AMD EPYC 9755).", "r²SCAN transmission in our DFT code (258 atoms): 331 s on one H100.", "PBEsol transmission in our DFT code (258 atoms): 309 s on one H100.", "LAK transmission in our DFT code (258 atoms): 354 s on one H100.", "transmission in our DFT code, with no result as it ran out of memory: 165 s on one H100.", "PBEsol+SOC transmission in our DFT code, in which at least one calculation stopped for want of memory: 4 s on 32 vCPUs (Intel Xeon).", "PBEsol+SOC transmission in our DFT code (258 atoms): 1,953 s on one H100."]}